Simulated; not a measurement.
{"property": "migration barrier of a dopant or an impurity", "host": "ZrN", "host_structure": "rock-salt", "guest": "B", "defect": "interstitial B", "definition": "The highest point of the lowest path that was found on which the guest can travel without end in at least one direction, counted from the defect's lowest form (a form is a relaxed local minimum). As for diffusion in equilibrium, the path needn't pass through that form, though a guest that starts there has to get out of it first. The guest may take a host atom's site while that atom stays beside it (within 3.3 Å for the lowest form, unless the path has a lower one, and about 4.7 Å on the way). It leaves out the energy to form the defect, and any trapping at others.", "method": "Plane-wave PAW DFT in our DFT code, on the host's r²SCAN lattice, with the supercell fixed and all atoms free. Forms were relaxed from many starts and joined by climbing-image elastic bands, in r²SCAN at 420 eV, in 128 sites with 2×2×2 k-points. In all it took 49 relaxations and 44 bands in r²SCAN. r²SCAN's barrier is from single points on the deciding structures, at 520 eV with 4×4×4 k-points. It has no spin polarisation. There is no zero-point, thermal, spin–orbit or added dispersion term.", "known_errors": "r²SCAN missed 13 measured barriers of H, C, N and O in elemental metals by 0.18 eV on average (at worst 0.60 too high). No compound was checked. The search can miss a lower form or path. A second one, with other random starts and twice the effort, moved 3 of 97 barriers by over 0.1 eV. VASP, on the same structures, came within 0.02 eV of 18 r²SCAN barriers of closed-shell defects in hosts with a gap, on average, and 0.11 at worst.", "migration_barrier_eV": {"r2SCAN": 2.66}, "r2SCAN_barrier_is_for_travel": "in all three dimensions", "directions": {"about": "These are r²SCAN's as relaxed, and those by extent count from form A. Directions and planes are in the conventional cell, and stand for their equivalents, which together may span more dimensions than one path does. All but the lowest had a lighter search, and so are upper bounds.", "r2SCAN_barriers_by_extent_of_travel_eV": {"in all three dimensions": 2.61}}, "path": {"about": "Structures and energies here are r²SCAN's as relaxed, before the final single points, and energies count from form A. A letter stands for all of a form's copies by symmetry, and a hop may be taken either way. Up to five of the lowest forms are listed, with those on the path. Other atoms than those named may lie well off their sites.", "forms": {"A": {"r2SCAN_energy_eV": 0.0, "is": "B on a site of N, with a displaced N atom 1.5 Å from it. Nearest to the guest are 1 N at 1.47 Å."}, "B": {"r2SCAN_energy_eV": 1.11, "is": "B 0.6 Å from a site of N, with a displaced N atom 1.3 Å from it. Nearest to the guest are 1 N at 1.31 Å and 1 Zr at 1.99 Å."}, "C": {"r2SCAN_energy_eV": 2.16, "is": "B between the sites. Nearest to the guest are 2 N at 1.51 Å and 2 Zr at 2.09 Å."}, "D": {"r2SCAN_energy_eV": 2.44, "is": "B between the sites. Nearest to the guest are 3 N at 1.57 Å and 1 Zr at 2.07 Å."}, "E": {"r2SCAN_energy_eV": 2.49, "is": "B between the sites. Nearest to the guest are 1 N at 1.42 Å."}}, "hops": [{"hop": 1, "between": ["B", "A"], "largest_moves": "N by 1.2 Å and B by 0.6 Å", "r2SCAN_energies_along_it_eV": [1.11, 1.24, 1.04, 0.39, 0.0]}, {"hop": 2, "between": ["A", "E"], "largest_moves": "N by 1.5 Å and B by 1.5 Å", "r2SCAN_energies_along_it_eV": [0.0, 0.57, 1.12, 1.23, 1.22, 2.06, 2.6, 2.49], "is_the_highest": true}, {"hop": 3, "between": ["E", "C"], "largest_moves": "B by 0.5 Å and N by 0.4 Å", "r2SCAN_energies_along_it_eV": [2.49, 2.54, 2.61, 2.36, 2.16]}], "a_sequence_of_hops_that_repeats": [1, 1, 2, 3, 3, 2], "at_the_highest_saddle": "Nearest to the guest are 1 N at 1.40 Å and 1 Zr at 2.09 Å."}, "r2SCAN_as_relaxed_by_sites_in_the_supercell_eV": {"128": 2.61}, "structures": {"about": "The cells are the host's r²SCAN ones. The atoms are those within 4.5 Å of the guest, in Å from it, as r²SCAN relaxed them. The saddle needn't lie beside the lowest form.", "space_group": "Fm-3m (225)", "conventional_cell_ang": [[4.586, 0.0, 0.0], [0.0, 4.586, 0.0], [0.0, 0.0, 4.586]], "supercell_ang": [[0.0, 9.172, 9.172], [9.172, 0.0, 9.172], [9.172, 9.172, 0.0]], "lowest_form": ["B 0.00 0.00 0.00", "N 0.85 0.85 0.85", "Zr -0.05 -0.05 -2.35", "Zr -2.35 -0.05 -0.05", "Zr -0.05 -2.35 -0.05", "Zr -0.11 2.38 -0.11", "Zr -0.11 -0.11 2.38", "Zr 2.38 -0.11 -0.11", "N -0.04 2.29 -2.36", "N -2.36 2.29 -0.04", "N -2.36 -0.04 2.29", "N -0.04 -2.36 2.29", "N 2.29 -2.36 -0.04", "N 2.29 -0.04 -2.36", "N -2.34 -0.03 -2.34", "N -2.34 -2.34 -0.03", "N -0.03 -2.34 -2.34", "N 2.40 2.40 -0.17", "N -0.17 2.40 2.40", "N 2.40 -0.17 2.40", "Zr 2.12 2.12 2.12", "Zr 2.27 2.27 -2.34", "Zr -2.34 2.27 2.27", "Zr 2.27 -2.34 2.27", "Zr -2.35 2.26 -2.35", "Zr 2.26 -2.35 -2.35", "Zr -2.35 -2.35 2.26", "Zr -2.32 -2.32 -2.32"], "highest_saddle": ["B 0.00 0.00 0.00", "N 1.07 0.63 0.63", "Zr -1.79 0.76 0.76", "Zr 0.92 -1.83 0.68", "Zr 0.92 0.68 -1.83", "Zr -1.34 -1.51 -1.51", "N -1.62 0.72 -1.80", "N -1.62 -1.80 0.72", "N 0.92 -1.75 -1.75", "Zr 0.83 0.61 2.95", "Zr 0.83 2.95 0.61", "Zr 3.21 0.64 0.64", "N -1.49 0.63 2.95", "N -1.49 2.95 0.63", "N 0.82 -1.69 2.93", "N 0.82 2.93 -1.69", "N 3.17 -1.68 0.63", "N 3.17 0.63 -1.68", "Zr -1.49 -1.67 2.92", "Zr -1.49 2.92 -1.67", "Zr 3.12 -1.68 -1.68", "N -3.92 0.60 0.60", "N 0.81 0.63 -4.03", "N 0.81 -4.03 0.63", "N 0.81 2.90 2.90", "Zr -3.81 -1.68 0.63", "Zr -3.81 0.63 -1.68", "Zr -1.48 -3.98 0.63", "Zr -1.48 0.63 -3.98", "N 3.12 2.91 0.62", "N 3.12 0.62 2.91", "Zr 0.82 -3.97 -1.67", "Zr 0.82 -1.67 -3.97", "N -3.73 -1.65 -1.65", "Zr -1.48 2.93 2.93", "N -1.46 -1.65 -3.91", "N -1.46 -3.91 -1.65"]}, "warnings_in_any_run_including_those_set_aside": {"cutoff_below_recommended": "The cutoff of 420 eV is below the recommended 500 eV.", "neb_end_point": "The first end point is at least 2.198 eV higher than another geometry on the same side of the energy maximum, so the barrier from this end point is underestimated.", "neb_electronic_states": "The barrier may be based on energies from two different electronic states."}, "run_times": ["a stretch of the search, which is many r²SCAN relaxations and elastic bands, in our DFT code, 6 runs (129 atoms): 2,245 to 6,797 s each on 16 vCPUs (AMD EPYC).", "r²SCAN single point, at the higher cutoff and on the finer mesh, in our DFT code, 4 runs (129 atoms): 312 to 425 s each on 16 vCPUs (AMD EPYC)."]}